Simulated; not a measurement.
{"molecule": "ReOCl", "what": "The cross section and rate for the ionisation of chlorooxorhenium by electrons, with its polarisability, in the gas", "formula": "ClORe", "about": "Each species is calculated as one molecule in vacuum, in its lowest form found. Molecules are chosen to fill series, and some have never been made.", "series": ["The ions of MOCl, in the gas", "The ions of Re(O)X, in the gas", "The ions of ReOₙCl, in the gas", "The ions of ReOClₙ, in the gas"], "method": {"structure": "The lowest form found of the neutral, a triplet, from starts that the learned potential OrbMol-v2 proposed. It was relaxed in ωB97X-D3(BJ), in PySCF.", "cross_section": "The binary-encounter-Bethe (BEB) model of Kim and Rudd (Phys. Rev. A 50, 3954), a formula with no fitted constant, on the binding and kinetic energies of Hartree–Fock orbitals from PySCF 2.15.1. Those are in def2-TZVP. The level with the largest share (85%) of the orbital that ωB97X-D3(BJ)'s ion lacks is moved to ωB97M-V's vertical ionisation energy, as is any that lies above that, and the others keep Hartree–Fock's energies, which are often too deep. The rates depend strongly on those levels, so they're rougher than the peak. It's the total over all the ions that a collision gives, but leaves out excitation followed by autoionisation. Orbitals of like energies are listed together. Atoms beyond Ne have that basis uncontracted, and SBKJC core potentials, after Huo and Kim (Chem. Phys. Lett. 319, 576). Ionisation from those cores is left out.", "on_G₀W₀'s_levels": "The same sum, on ωB97X-D3(BJ)'s orbitals in that basis, with their binding energies from PySCF's G₀W₀ (density-fitted, by analytic continuation), and with no level moved. Each estimates a band of the photoelectron spectrum, without spin–orbit coupling, though beyond about 20 eV a real band often breaks up into satellites. Levels that DFT puts deeper than 40 eV only keep DFT's energies, and are marked so. A level's make-up is Löwdin's, in the free atoms' orbitals. Each spin has levels of its own, which only roughly stand for the ion's multiplets.", "dipole_and_polarisability": "ωB97M-V without its VV10 term, in PySCF, with all electrons in x2c-TZVPPall and diffuse functions. The polarisability is the electronic part alone, from the dipole in small static fields."}, "checks_against_measurements": ["On 1 measured peak cross section of a transition metal's compound, BEB on Hartree–Fock's levels is off by 0.30 Å² (2.0%), but that is too few to judge. BEB on G₀W₀'s levels is off by 9.7%.", "The rates, and the cross sections away from the peak, aren't checked.", "On 23 measured first photoelectron bands of transition metals' compounds (mostly closed shells), G₀W₀ is off by a mean of 0.25 eV (2.6%) and at most 0.7 eV, which passes the limit of 5% that was set beforehand. Their deeper levels aren't checked.", "On 16 measured polarisabilities (of hydrides, halides, three metallocenes and OsO4), ωB97M-V is off by a mean of 0.31 Å³ (3.6%), which passes the limit of 6% that was set beforehand, as do its trends. It had no case like this one, so this counts as unchecked."], "vertical_ionisation_energy_eV": {"ωB97M-V": 9.14, "PBE0-D3(BJ)": 8.93, "r²SCAN-D4": 8.87, "B2GP-PLYP-D3(BJ)": 9.12, "CCSD(T)": 8.97}, "Hartree–Fock_orbitals_[binding_eV,kinetic_eV,electrons]": [[9.8, 43.8, 1, "moved to the ionisation energy"], [10.1, 32.3, 1], [11.3, 46.4, 1], [11.8, 42.7, 1], [13.4, 25.2, 2], [13.4, 31.7, 1], [14.2, 38.9, 3], [14.9, 43.8, 1], [15.5, 44.7, 1], [16.0, 54.6, 2], [17.0, 58.6, 1], [17.1, 52.2, 1], [29.9, 16.6, 2], [34.0, 80.1, 1], [35.4, 83.7, 1], [57.8, 54.3, 2], [60.6, 52.9, 2], [62.2, 52.6, 2], [101.6, 39.9, 1], [103.9, 39.4, 1], [560.9, 794.6, 2]], "BEB_cross_section_Å²": {"10 eV": 0.057, "12 eV": 0.351, "15 eV": 1.18, "20 eV": 3.23, "30 eV": 6.02, "50 eV": 8.31, "70 eV": 8.86, "100 eV": 8.74, "200 eV": 7.12, "500 eV": 4.27, "1000 eV": 2.62}, "its_peak": {"eV": 78, "Å²": 8.9}, "BEB_rate_coefficient_for_Maxwellian_electrons_m³_per_s": {"kT = 2 eV": {"value": 2.1e-16, "with_the_methods'_highest_and_lowest_ionisation_energies": [2.1e-16, 2.3e-16]}, "kT = 3 eV": {"value": 1.7e-15, "with_the_methods'_highest_and_lowest_ionisation_energies": [1.7e-15, 1.8e-15]}, "kT = 5 eV": {"value": 1.1e-14, "with_the_methods'_highest_and_lowest_ionisation_energies": [1.1e-14, 1.2e-14]}, "kT = 10 eV": {"value": 6.1e-14, "with_the_methods'_highest_and_lowest_ionisation_energies": [6.1e-14, 6.1e-14]}}, "on_G₀W₀'s_levels": {"G₀W₀_levels_[binding_eV,kinetic_eV,electrons,make-up]": [[8.4, 38.4, 1, "68% Re 5d, 27% Re 6s"], [9.2, 32.2, 1, "49% Re 6s, 38% Re 5d"], [9.7, 47.7, 1, "75% Re 5d"], [10.0, 47.5, 1, "79% Re 5d"], [12.6, 32.3, 2, "80% Cl 3p"], [12.7, 26.3, 1, "86% Cl 3p"], [12.9, 30.0, 1, "70% Cl 3p, 20% Re 5d"], [13.2, 39.7, 1, "53% Cl 3p, 37% O 2p"], [13.6, 37.2, 1, "51% Cl 3p, 26% O 2p"], [14.2, 52.6, 2, "62% O 2p, 30% Re 5d"], [14.6, 55.4, 2, "54% O 2p, 29% Re 5d"], [15.3, 48.9, 2, "40% O 2p, 27% Cl 3p"], [25.4, 17.0, 2, "90% Cl 3s"], [29.4, 83.2, 2, "80% O 2s"], [52.9, 54.2, 2, "100% Re 5p", "DFT's"], [54.7, 53.3, 3, "98% Re 5p", "DFT's"], [55.6, 52.8, 1, "95% Re 5p", "DFT's"], [92.4, 40.3, 2, "98% Re 5s", "DFT's"], [524.8, 793.9, 2, "100% O 1s", "DFT's"]], "BEB_cross_section_Å²": {"10 eV": 0.226, "12 eV": 0.786, "15 eV": 2.03, "20 eV": 4.48, "30 eV": 7.55, "50 eV": 9.95, "70 eV": 10.4, "100 eV": 10.2, "200 eV": 8.14, "500 eV": 4.83, "1000 eV": 2.94}, "its_peak": {"eV": 74, "Å²": 10.5}, "BEB_rate_coefficient_for_Maxwellian_electrons_m³_per_s": {"kT = 2 eV": 4.1e-16, "kT = 3 eV": 2.9e-15, "kT = 5 eV": 1.7e-14, "kT = 10 eV": 7.9e-14}, "agreement": "Its first level, at 8.38 eV, is 5% below ωB97M-V's vertical ionisation energy without its spin–orbit shift. Its peak is 17% above that on Hartree–Fock's levels, and its rate at kT = 3 eV is 68% above theirs."}, "in_ωB97M-V": {"dipole_moment_D": 1.45, "mean_polarisability_Å³": 9.12}, "atoms_in_ωB97X-D3(BJ)_Å": "Re 0.000 0.000 0.000; O 1.535 -0.624 0.041; Cl -1.809 -0.443 -1.206", "run_times": ["ωB97X-D3(BJ) relaxations of a neutral species, with its vibrations, and its single points in four functionals and with spin–orbit coupling, and its ions at that structure, its Hartree–Fock orbitals and its dipole in small fields, in PySCF (3 atoms): 846 s on 4 vCPUs (AMD EPYC).", "ωB97X-D3(BJ) single points of a neutral and its cation, with the neutral's Hartree–Fock orbitals and G0W0 levels, in PySCF (3 atoms): 57 s on 4 vCPUs (AMD EPYC)."]}